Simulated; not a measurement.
{"series": "Ions by the loss of SMe from Mg(SMe)X, in the gas", "what_changes": "the ligand X", "about": "These values are gathered from the members' own records, and the series may have further members that aren't given here. A pair of members is compared in the methods that have both. The methods disagree on it if two put it in opposite orders, each by more than any stated margin, and it's otherwise too close to tell if one is within that margin. Signs are counted likewise. A percentage is null where the mean size is within the margin. Agreement between methods doesn't show that they're right.", "quantities": [{"quantity": "the threshold at 0 K of dissociative attachment, with the electron on what is lost, in eV", "methods_and_checks": ["A threshold is the least energy that an electron has to bring for the parts at rest, with no barrier or resonance calculated, and a negative one means that the step gives out energy. Single points in PySCF, in a triple-zeta basis with diffuse functions (quadruple zeta for CCSD(T)), on ωB97X-D3(BJ) structures, with a shared spin–orbit shift and, unless the value is vertical, zero-point energy. A member may never have been made. Each ion has the lowest form that any start reached. Other isomers weren't searched for, and may lie lower. Thresholds of attachment aren't checked against measurements."], "members": [{"member": "e⁻ + MgCp(SMe) → MgCp + SMe⁻ (X = Cp)", "ωB97M-V": 1.54, "PBE0-D3(BJ)": 1.44, "r²SCAN-D4": 1.41, "B2GP-PLYP-D3(BJ)": 1.5, "CCSD(T)": 1.48}, {"member": "e⁻ + MgCl(SMe) → MgCl + SMe⁻ (X = Cl)", "ωB97M-V": 1.42, "PBE0-D3(BJ)": 1.34, "r²SCAN-D4": 1.32, "B2GP-PLYP-D3(BJ)": 1.39, "CCSD(T)": 1.4}, {"member": "e⁻ + Mg(SMe)2 → Mg(SMe) + SMe⁻ (X = SMe, methanethiolato)", "ωB97M-V": 1.44, "PBE0-D3(BJ)": 1.35, "r²SCAN-D4": 1.34, "B2GP-PLYP-D3(BJ)": 1.41, "CCSD(T)": 1.43}], "agreement": {"margin": 0.05, "all methods": {"on_each_member's_sign": {"agree": 3, "disagree": 0}, "on_each_pair's_order": {"agree": 1, "disagree": 0, "too_close_to_tell": 2}}, "PBE0-D3(BJ) against ωB97M-V": {"on_each_member's_sign": {"agree": 3, "disagree": 0}, "on_each_pair's_order": {"agree": 2, "disagree": 0, "too_close_to_tell": 1}, "mean_difference": -0.09, "mean_absolute_difference_as_percent_of_the_mean_size": 6.1, "mean_absolute_difference_in_changes_between_members_as_percent_of_their_mean_size": 16.7}, "r²SCAN-D4 against ωB97M-V": {"on_each_member's_sign": {"agree": 3, "disagree": 0}, "on_each_pair's_order": {"agree": 2, "disagree": 0, "too_close_to_tell": 1}, "mean_difference": -0.11, "mean_absolute_difference_as_percent_of_the_mean_size": 7.5, "mean_absolute_difference_in_changes_between_members_as_percent_of_their_mean_size": 25.0}, "B2GP-PLYP-D3(BJ) against ωB97M-V": {"on_each_member's_sign": {"agree": 3, "disagree": 0}, "on_each_pair's_order": {"agree": 2, "disagree": 0, "too_close_to_tell": 1}, "mean_difference": -0.0333, "mean_absolute_difference_as_percent_of_the_mean_size": 2.3, "mean_absolute_difference_in_changes_between_members_as_percent_of_their_mean_size": 8.3}, "CCSD(T) against ωB97M-V": {"on_each_member's_sign": {"agree": 3, "disagree": 0}, "on_each_pair's_order": {"agree": 1, "disagree": 0, "too_close_to_tell": 2}, "mean_difference": -0.03, "mean_absolute_difference_as_percent_of_the_mean_size": 2.0, "mean_absolute_difference_in_changes_between_members_as_percent_of_their_mean_size": 41.7}}}, {"quantity": "the threshold at 0 K of dissociative ionisation, in eV", "methods_and_checks": ["A threshold is the least energy that an electron has to bring for the parts at rest, with no barrier or resonance calculated, and a negative one means that the step gives out energy. Single points in PySCF, in a triple-zeta basis with diffuse functions (quadruple zeta for CCSD(T)), on ωB97X-D3(BJ) structures, with a shared spin–orbit shift and, unless the value is vertical, zero-point energy. A member may never have been made. Each ion has the lowest form that any start reached. Other isomers weren't searched for, and may lie lower. The check that follows covers only the members that are marked as within it. On 16 measured thresholds of dissociative ionisation (of halomethanes, three hydrides and three carbonyls), ωB97M-V is off by a mean of 0.25 eV (2.1%), which passes the limit of 3% that was set beforehand, as do its trends."], "members": [{"member": "e⁻ + MgCp(SMe) → MgCp⁺ + SMe + 2 e⁻ (X = Cp)", "ωB97M-V": 9.77, "PBE0-D3(BJ)": 9.76, "r²SCAN-D4": 9.74, "B2GP-PLYP-D3(BJ)": 9.81, "CCSD(T)": 9.86}, {"member": "e⁻ + MgCl(SMe) → MgCl⁺ + SMe + 2 e⁻ (X = Cl)", "ωB97M-V": 10.84, "PBE0-D3(BJ)": 10.86, "r²SCAN-D4": 10.8, "B2GP-PLYP-D3(BJ)": 10.87, "CCSD(T)": 10.9}, {"member": "e⁻ + Mg(SMe)2 → Mg(SMe)⁺ + SMe + 2 e⁻ (X = SMe, methanethiolato)", "ωB97M-V": 10.21, "PBE0-D3(BJ)": 10.16, "r²SCAN-D4": 10.16, "B2GP-PLYP-D3(BJ)": 10.17, "CCSD(T)": 10.28}], "agreement": {"margin": 0.05, "all methods": {"on_each_member's_sign": {"agree": 3, "disagree": 0}, "on_each_pair's_order": {"agree": 3, "disagree": 0}}, "PBE0-D3(BJ) against ωB97M-V": {"on_each_member's_sign": {"agree": 3, "disagree": 0}, "on_each_pair's_order": {"agree": 3, "disagree": 0}, "mean_difference": -0.0133, "mean_absolute_difference_as_percent_of_the_mean_size": 0.3, "mean_absolute_difference_in_changes_between_members_as_percent_of_their_mean_size": 6.5}, "r²SCAN-D4 against ωB97M-V": {"on_each_member's_sign": {"agree": 3, "disagree": 0}, "on_each_pair's_order": {"agree": 3, "disagree": 0}, "mean_difference": -0.04, "mean_absolute_difference_as_percent_of_the_mean_size": 0.4, "mean_absolute_difference_in_changes_between_members_as_percent_of_their_mean_size": 1.9}, "B2GP-PLYP-D3(BJ) against ωB97M-V": {"on_each_member's_sign": {"agree": 3, "disagree": 0}, "on_each_pair's_order": {"agree": 3, "disagree": 0}, "mean_difference": 0.01, "mean_absolute_difference_as_percent_of_the_mean_size": 0.4, "mean_absolute_difference_in_changes_between_members_as_percent_of_their_mean_size": 7.5}, "CCSD(T) against ωB97M-V": {"on_each_member's_sign": {"agree": 3, "disagree": 0}, "on_each_pair's_order": {"agree": 3, "disagree": 0}, "mean_difference": 0.0733, "mean_absolute_difference_as_percent_of_the_mean_size": 0.7, "mean_absolute_difference_in_changes_between_members_as_percent_of_their_mean_size": 2.8}}}, {"quantity": "the threshold at 0 K of dissociative attachment, with the electron on what remains, in eV", "methods_and_checks": ["A threshold is the least energy that an electron has to bring for the parts at rest, with no barrier or resonance calculated, and a negative one means that the step gives out energy. Single points in PySCF, in a triple-zeta basis with diffuse functions (quadruple zeta for CCSD(T)), on ωB97X-D3(BJ) structures, with a shared spin–orbit shift and, unless the value is vertical, zero-point energy. A member may never have been made. Each ion has the lowest form that any start reached. Other isomers weren't searched for, and may lie lower. Thresholds of attachment aren't checked against measurements."], "members": [{"member": "e⁻ + MgCp(SMe) → MgCp⁻ + SMe (X = Cp)", "ωB97M-V": 2.29, "PBE0-D3(BJ)": 2.24, "r²SCAN-D4": 2.38, "B2GP-PLYP-D3(BJ)": 2.3, "CCSD(T)": 2.34}, {"member": "e⁻ + MgCl(SMe) → MgCl⁻ + SMe (X = Cl)", "ωB97M-V": 1.6, "PBE0-D3(BJ)": 1.53, "r²SCAN-D4": 1.63, "B2GP-PLYP-D3(BJ)": 1.63, "CCSD(T)": 1.62}, {"member": "e⁻ + Mg(SMe)2 → Mg(SMe)⁻ + SMe (X = SMe, methanethiolato)", "ωB97M-V": 1.81, "PBE0-D3(BJ)": 1.73, "r²SCAN-D4": 1.81, "B2GP-PLYP-D3(BJ)": 1.83, "CCSD(T)": 1.79}], "agreement": {"margin": 0.05, "all methods": {"on_each_member's_sign": {"agree": 3, "disagree": 0}, "on_each_pair's_order": {"agree": 3, "disagree": 0}}, "PBE0-D3(BJ) against ωB97M-V": {"on_each_member's_sign": {"agree": 3, "disagree": 0}, "on_each_pair's_order": {"agree": 3, "disagree": 0}, "mean_difference": -0.0667, "mean_absolute_difference_as_percent_of_the_mean_size": 3.5, "mean_absolute_difference_in_changes_between_members_as_percent_of_their_mean_size": 4.3}, "r²SCAN-D4 against ωB97M-V": {"on_each_member's_sign": {"agree": 3, "disagree": 0}, "on_each_pair's_order": {"agree": 3, "disagree": 0}, "mean_difference": 0.04, "mean_absolute_difference_as_percent_of_the_mean_size": 2.1, "mean_absolute_difference_in_changes_between_members_as_percent_of_their_mean_size": 13.0}, "B2GP-PLYP-D3(BJ) against ωB97M-V": {"on_each_member's_sign": {"agree": 3, "disagree": 0}, "on_each_pair's_order": {"agree": 3, "disagree": 0}, "mean_difference": 0.02, "mean_absolute_difference_as_percent_of_the_mean_size": 1.1, "mean_absolute_difference_in_changes_between_members_as_percent_of_their_mean_size": 2.9}, "CCSD(T) against ωB97M-V": {"on_each_member's_sign": {"agree": 3, "disagree": 0}, "on_each_pair's_order": {"agree": 3, "disagree": 0}, "mean_difference": 0.0167, "mean_absolute_difference_as_percent_of_the_mean_size": 1.6, "mean_absolute_difference_in_changes_between_members_as_percent_of_their_mean_size": 10.1}}}]}